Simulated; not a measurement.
{"formula": "K2Ca(CO3)2", "space_group": "R-3m", "property": "relaxed structure and ground state", "method": {"name": "vdW-DF-cx", "program": "VASP 6.6.1", "in_general": "The crystal is relaxed with density functional theory in VASP, a plane-wave PAW code, using vdW-DF-cx, a nonlocal van der Waals functional, with spin. DFT starts from a learned potential's guess (PET-MAD or PET-OMat) where that lies near the starting structure, and from the starting structure too where the guess goes far. A few collinear magnetic orders are tried wherever a moment survives, and the relaxation keeps the starting symmetry unless such an order lowers it. All this is at 0 K, for perfectly ordered crystals, without zero-point energy, spin–orbit coupling or a Hubbard U. VASP gives the energies, forces and stresses, and our own optimiser moves the atoms and the cell, with the stress corrected for the finite cutoff."}, "values": {"volume_Å3_per_atom": 13.66, "density_g_per_cm3": 2.63, "formation_energy_eV_per_atom": -2.117, "band_gap_eV": 4.54, "least_direct_gap_eV": 4.54, "magnetic_order": "none"}, "structure": {"cell": {"a": 5.398, "c": 17.86}, "sites": [["K", "6c", 0, 0, 0.2107], ["Ca", "3a", 0, 0, 0], ["C", "6c", 0, 0, 0.4123], ["O", "18h", 0.1387, 0.8613, 0.5872]], "relaxed_in": "vdW-DF-cx", "starting_structure": "a measured one from the Crystallography Open Database", "before_relaxation": {"space_group": "R-3m", "cell": {"a": 5.382, "c": 18.156}, "sites": [["K", "6c", 0, 0, 0.2093], ["Ca", "3a", 0, 0, 0], ["C", "6c", 0, 0, 0.4117], ["O", "18h", 0.1378, 0.8622, 0.5875]]}}, "measured": ["Measured at an unlisted temperature: a = 5.382 Å and c = 18.156 Å (Effenberger and Langhof, Acta Crystallographica C, 1984; COD 9016684). The relaxed volume is 1.0% smaller. In the measured cell, the relaxed fractional coordinates put every atom within 0.03 Å of its measured place."], "notes_on_the_results": {"notes": ["Relaxed K₂Ca(CO₃)₂: space group R-3m, 11 atoms in the primitive cell, 13.66 Å³ per atom, 2.63 g/cm³", "Neighbours: K has 9 O (6 at 2.82 and 3 at 2.97 Å), 4 C (3 at 3.21 and 1 at 3.60 Å) and 3 K at 3.49 Å [3 more C at 3.90 Å]. Ca has 6 O at 2.31 Å [CaO₆ octahedron, angles 86 to 94°]. C has 3 O at 1.30 Å and 4 K (3 at 3.21 and 1 at 3.60 Å). O has 1 C at 1.30 Å, 1 Ca at 2.31 Å and 3 K (2 at 2.82 and 1 at 2.97 Å). The shortest K–Ca distance is 3.76 Å.", "Formation energy: −2.117 eV per atom, from bcc K (space group Im-3m), fcc Ca (space group Fm-3m), graphite (space group P6_3/mmc) and O₂ molecules.", "Magnetism: no moments survive from a start with parallel spins.", "Band gap (vdW-DF-cx): 4.54 eV, direct, at Γ."]}, "run_times": {"this_calculation": ["VASP, vdW-DF-cx single point, 2 runs (11 atoms): 41 s (36 k-points, spin-polarised, light settings) and 57 s (196 k-points) on 16 vCPUs (AMD EPYC).", "The learned potential PET-OMat, finite-difference Hessian to precondition DFT's relaxation (11 atoms): 15 s on 4 vCPUs (AMD EPYC).", "VASP, vdW-DF-cx relaxation (11 atoms, 36 k-points, 4 steps): 73 s on 16 vCPUs (AMD EPYC).", "VASP, vdW-DF-cx single point with band energies (11 atoms, 108 k-points, bands at 73 k-points): 69 s on 16 vCPUs (AMD EPYC).", "Together these used 65 vCPU-minutes."]}}